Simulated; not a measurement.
{"formula": "Na3Bi2UTe6", "space_group": "C2/m", "property": "magnetic ordering temperature, exchange couplings and magnons", "method": {"name": "r²SCAN+rVV10 fit to collinear orders' energies, with a classical Monte Carlo", "program": "The DFT code and UppASD 6.0.2", "known_error": "Our tests had too few crystals with such spins to give its error."}, "notes": ["These values belong to the calculated collinear order, which may well not be the real one, and another order would have others.", "The couplings are from the energies of collinear orders, with the relaxed crystal held. 10 runs were made, in cells of up to 24 atoms. The k-meshes have 30 to 32 points.", "The Curie–Weiss temperature is much rougher than an ordering temperature, and can have the wrong sign where couplings compete.", "With the same couplings, quantum spins S would have mean-field and Curie–Weiss temperatures (S + 1)/S times as large as these classical ones.", "The remaining notes are on the crystal's structure and ground state.", "A partly filled 5f shell has several states in r²SCAN, and a calculation can end in one that is up to 0.1 eV per atom above the lowest, with another gap and another ranking of the magnetic orders.", "The ground state's moments on uranium are the spins alone, without the orbital moments that spin–orbit coupling brings. The real moments on uranium, and their order, may be quite different, or they may vanish.", "The ground state's band edges weren't searched for again with spin–orbit coupling, so its gap with that may be too wide. The ground state's two gaps alone don't show whether spin–orbit coupling has inverted the bands.", "With moments on an open 5f shell, the gap in r²SCAN+rVV10 was typically one to two thirds of HSE06's in our tests, both without spin–orbit coupling, which may narrow them.", "With spin–orbit coupling a gap in r²SCAN+rVV10 is usually too narrow, unless the bands are inverted, so it needn't be nearer the real one than the gap without.", "r²SCAN+rVV10 can choose the wrong magnetic order, or give one to a crystal that really has none."], "caution": "Some of these results are doubtful; see the notes after them.", "values": {"neel_temperature_K": null}, "structure": {"cell": {"a": 7.788, "b": 13.492, "c": 7.884, "beta": 109.2}, "sites": [["Na", "2a", 0, 0, 0], ["Na", "4g", 0, 0.3306, 0], ["Bi", "4h", 0, 0.1665, 0.5], ["U", "2d", 0, 0.5, 0.5], ["Te", "4i", 0.2442, 0, 0.7426], ["Te", "8j", 0.2483, 0.3316, 0.7404]], "relaxed_in": "r²SCAN+rVV10", "starting_structure": "a calculated one from the Alexandria database"}, "ground_state": {"method": "r²SCAN+rVV10", "program": "dft", "energy_above_hull_meV_per_atom": 8, "magnetic_order": "antiferromagnetic"}, "notes_on_the_results": {"notes": ["Those differ slightly, which adds to the error of any difference between the runs, and can by itself fail a check.", "The fit is too poor for any of the figures below to be given as a value. Such a misfit comes from couplings of more than two spins, from orbitals that are filled differently in different orders, or from longer couplings than could be fitted.", "They are fitted to E = −Σ J e·e over pairs of unit vectors, so a positive J favours parallel spins. There are 4 couplings, out to 9.1 Å, which take in those of longer bonds. Of the couplings, 2 are too small to tell from none, and taken as none. The fit misses the energies by 0.10 meV per spin, where those energies span 1.3 meV per spin. The spins are U 3.0 μB, by the orders' net moments. Spin–orbit coupling is left out, and the functional describes the f moments of U badly, so what follows may be far from the truth.", "The chief couplings in meV, each with the first atom's number of such neighbours and how their spins lie: U–U −0.42 (2 at 7.79 Å, opposed), −0.16 (4 at 7.79 Å, half opposed).", "All of one atom's couplings add up to: U +0.84 meV. In such a sum each counts as positive where it favours this order. In the model, parallel spins lie 1.2 meV per spin above this order, with the structure held.", "Cooled in UppASD, the model ends in a spiral or canted state, 0.03 meV per spin below this order. That gain is 6.5% of the cooled state's energy. In that state the U–U pairs at 7.79 Å that are opposed in this order have a mean cosine of −0.54, and the U–U pairs at 7.79 Å that are parallel in this order have a mean cosine of −0.22. The gain is under twice what the fit misses its own energies by, so it doesn't show which state is really lower.", "In a classical Monte Carlo (UppASD) the cooled state orders at 0.68 K, against 3.5 K in mean field. That state isn't the collinear order that was calculated. In one direction its order has next to no stiffness, since its layers or chains are hardly coupled or since couplings cancel, and a lone layer or chain of such spins never quite orders. So the Monte Carlo's figure is only an estimate: the temperature at which the order spreads across the finite sample that was simulated, or across one of its layers. Whether and where the real crystal orders would depend on its anisotropy and on quantum fluctuations, which are left out. The Curie–Weiss temperature is −5.7 K for these classical spins."]}, "run_times": {"this_property": ["r²SCAN+rVV10 single point, 4 runs (24 atoms, 32 k-points, spin-polarised): 89 s to 1.9 min each on 16 vCPUs (Intel Xeon), summing to 6.8 min.", "r²SCAN+rVV10 single point, 6 runs (24 atoms, spin-polarised): from 61 s (32 k-points) to 2.8 min (30 k-points) on 16 vCPUs, summing to 12 min.", "UppASD, classical Heisenberg Monte Carlo temperature scan with the model's ground state (2 spins and 6 couplings per cell, supercells of some thousands of spins): 44 s on 16 vCPUs (AMD EPYC).", "Together these used 5.3 vCPU-hours."]}}